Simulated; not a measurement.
{"formula": "C24H42As2Br2Pd", "space_group": "P-1", "property": "Bader charges", "method": {"name": "r²SCAN+rVV10, with Bader's analysis of the density", "program": "our DFT code", "known_error": "In our tests on over 100 crystals, our DFT code's and VASP's mean charges of an element differed by 0.01 e in the median, and by about 0.3 e at most, in perchlorates, where our DFT code's match a calculation with all the electrons."}, "notes": ["Sites are numbered by element in the order of the structure's list, and are given only where an element's atoms differ by 0.05 e or more.", "A Bader charge is not an oxidation state: in a salt it's usually smaller, and in an alloy it also counts how the atoms share the space.", "Our own script averages the atoms' charges, and gives any maximum of the density on a bond between two like atoms of a non-metal or metalloid to those atoms.", "The remaining notes are on the crystal's structure and ground state.", "In a crystal of molecules, the gap in r²SCAN+rVV10 was typically 35 to 45% narrower than by G₀W₀ in our tests."], "structure": {"cell": {"a": 8.825, "b": 9.1, "c": 9.295, "alpha": 110.09, "beta": 103.93, "gamma": 95.47}, "sites": [["Pd", "1a", 0, 0, 0], ["C", "2i", 0.0864, 0.7472, 0.6178], ["C", "2i", 0.1343, 0.1938, 0.7364], ["C", "2i", 0.1622, 0.4667, 0.1507], ["C", "2i", 0.2491, 0.8422, 0.6547], ["C", "2i", 0.2498, 0.4701, 0.7857], ["C", "2i", 0.2597, 0.3159, 0.7361], ["C", "2i", 0.2831, 0.3781, 0.2061], ["C", "2i", 0.3233, 0.8328, 0.5434], ["C", "2i", 0.3269, 0.9509, 0.825], ["C", "2i", 0.3247, 0.3822, 0.3554], ["C", "2i", 0.3567, 0.2829, 0.0849], ["C", "2i", 0.3944, 0.2581, 0.676], ["As", "2i", 0.1985, 0.1084, 0.9066], ["H", "2i", -0.0019, 0.824, 0.6337], ["H", "2i", 0.045, 0.6594, 0.4953], ["H", "2i", 0.0271, 0.2393, 0.7523], ["H", "2i", 0.0638, 0.3856, 0.0479], ["H", "2i", 0.0849, 0.6857, 0.7002], ["H", "2i", 0.101, 0.0878, 0.6253], ["H", "2i", 0.1118, 0.5275, 0.246], ["H", "2i", 0.1531, 0.512, 0.8306], ["H", "2i", 0.2145, 0.5556, 0.1125], ["H", "2i", 0.2697, 0.7541, 0.4193], ["H", "2i", 0.2722, 0.451, 0.4447], ["H", "2i", 0.3382, 0.558, 0.7807], ["H", "2i", 0.3491, 0.1634, 0.5566], ["H", "2i", 0.3346, 0.8863, 0.9056], ["H", "2i", 0.4132, 0.3174, 0.3923], ["H", "2i", 0.4406, 0.9042, 0.5741], ["H", "2i", 0.4096, 0.3554, 0.03], ["H", "2i", 0.4456, 0.0138, 0.8421], ["H", "2i", 0.4458, 0.226, 0.1372], ["H", "2i", 0.466, 0.2067, 0.7532], ["H", "2i", 0.473, 0.3549, 0.6707], ["Br", "2i", 0.2136, 0.9205, 0.1636]], "relaxed_in": "r²SCAN+rVV10", "starting_structure": "a measured one from the Crystallography Open Database"}, "values": {"mean_charges_e": {"Pd": 0.22, "C": -0.12, "As": 0.96, "H": 0.04, "Br": -0.5}, "charges_of_unlike_sites_e": {"C1": -0.03, "C2": -0.32, "C3": -0.03, "C4": -0.05, "C5": -0.08, "C6": -0.03, "C7": -0.04, "C8": -0.07, "C9": -0.33, "C10": -0.06, "C11": -0.32, "C12": -0.03, "H1": 0.03, "H2": 0.02, "H3": 0.06, "H4": 0.02, "H5": 0.03, "H6": 0.05, "H7": 0.01, "H8": 0.03, "H9": 0.04, "H10": 0.05, "H11": 0.04, "H12": 0.04, "H13": 0.04, "H14": 0.06, "H15": 0.05, "H16": 0.04, "H17": 0.06, "H18": 0.05, "H19": 0.05, "H20": 0.02, "H21": 0.04}, "mean_basin_volumes_Å3": {"Pd": 21.7, "C": 10.8, "As": 14.9, "H": 6.6, "Br": 38.7}}, "ground_state": {"method": "r²SCAN+rVV10", "program": "our DFT code", "energy_above_hull_meV_per_atom": 127, "magnetic_order": "none"}, "notes_on_the_results": {"notes": ["The remaining notes are on the crystal's structure and ground state.", "Its volume ends 7% smaller than in the measured structure from which it began. The calculation leaves out thermal and zero-point expansion."]}, "run_times": {"this_property": ["Our DFT code, r²SCAN+rVV10 single point with Bader charges (71 atoms, 64 k-points): 41 s on 16 vCPUs (AMD EPYC)."]}}